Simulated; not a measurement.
{"formula": "Ag2GaAlSe4", "space_group": "I-4", "property": "band gap under pressure", "method": {"name": "r²SCAN+rVV10, from cells of slightly less and more volume with the shape and atoms relaxed, at 0 K", "program": "dft", "known_error": "In our tests of r²SCAN on nine mostly stiff crystals without moments, the gap's dE/d ln V was on average 1.0 eV from the measured one and its dE/dP 7 meV per GPa, though a soft crystal's error per GPa can be many times that."}, "notes": ["The remaining notes are on the crystal's structure and ground state.", "r²SCAN+rVV10 puts Cu's and Ag's filled d levels too high, so such a compound's gap is typically 0.6 to 1.1 eV too narrow, and can close."], "structure": {"cell": {"a": 5.984, "c": 10.888}, "sites": [["Ag", "2a", 0, 0, 0], ["Ag", "2c", 0, 0.5, 0.25], ["Ga", "2b", 0, 0, 0.5], ["Al", "2d", 0, 0.5, 0.75], ["Se", "8g", 0.2163, 0.251, 0.626]], "relaxed_in": "r²SCAN+rVV10", "starting_structure": "a calculated one from the Open Quantum Materials Database"}, "values": {"gap_slope_with_pressure_meV_per_GPa": 50.5, "gap_slope_with_log_volume_eV": -3.09, "least_direct_gap_slope_with_log_volume_eV": -3.09, "hydrostatic_bulk_modulus_GPa": 61.3}, "ground_state": {"method": "r²SCAN+rVV10", "program": "dft", "energy_above_hull_meV_per_atom": 1, "band_gap_eV": 1.3, "magnetic_order": "none"}, "notes_on_the_results": {"notes": ["With 2% less and more volume (steps of 0.02 in ln V), and the shape and atoms relaxed, the pressure changes by +1.28 and −1.17 GPa, which is a bulk modulus of 61.3 GPa. Each 1% of volume changes a by 0.27% and c by 0.47%.", "The r²SCAN+rVV10 gap changes by +63 meV when squeezed and by −61 meV when stretched, so dE/d ln V is −3.09 eV and dE/dP is 50.5 meV per GPa.", "The gap stays direct, so the least direct gap has nearly the same slope."]}, "run_times": {"this_property": ["r²SCAN+rVV10 relaxation in a fixed cell, 7 runs (8 atoms, 200 k-points): from 9 s (1 step) to 70 s (2 steps) on 16 vCPUs, summing to 2.6 min.", "r²SCAN+rVV10 single point with band energies, 3 runs (8 atoms, 4×4×4 k-mesh, bands at 44 k-points): 18 to 20 s each on 4 vCPUs (AMD EPYC), summing to 57 s.", "Together these used 45 vCPU-minutes."]}}